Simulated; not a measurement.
{"formula": "Mg6PdO8", "space_group": "Fm-3m", "property": "refractive index and optical absorption", "method": {"name": "r²SCAN by independent particles, moved to HSE06's gap, without excitons, local fields, phonons or spin–orbit coupling", "program": "dft", "known_error": "In our tests on 54 crystals with direct gaps over 1.2 eV, it missed the refractive index measured below the gap by 3% on average, while Abbe numbers were about a quarter too high, and absorption near the edge was often only half the measured."}, "notes": ["If this gap lies between the filled and the empty d levels of Pd, excitations within that shell can absorb light far below it.", "The onsets share the error of HSE06's gap. We have no test on such crystals, and in our tests on nine compounds of Pd, Pt or Ir without moments, none an oxide, fluoride or chloride, HSE06 missed the measured gap by 0.3 eV on average, either way.", "The remaining notes are on the crystal's structure and ground state.", "In our tests on compounds of Rh, Ir, Pd, Pt or Au with oxygen or a halogen, the gap in r²SCAN was typically 30 to 50% narrower than HSE06's, which may itself be too wide."], "caution": "Some of these results are doubtful; see the notes after them.", "values": {"refractive_index_at_long_wavelengths": 1.92, "electronic_permittivity": 3.7, "refractive_index_at_589_nm": 1.98, "abbe_number": 24, "onset_of_direct_absorption_at_1_per_μm_eV": 4.38, "onset_above_band_gap_eV": 0.42, "onset_of_direct_absorption_at_10_per_μm_eV": 4.68, "direct_absorption_at_589_nm_per_μm": 0, "efficiency_of_an_ideal_solar_cell_0.5_μm_thick_by_direct_absorption_percent": 0.0}, "structure": {"cell": {"a": 8.429}, "sites": [["Mg", "24d", 0, 0.25, 0.25], ["Pd", "4a", 0, 0, 0], ["O", "8c", 0.25, 0.25, 0.25], ["O", "24e", 0.2377, 0, 0]], "relaxed_in": "r²SCAN", "starting_structure": "a guess, made by putting other elements into another crystal's structure, and relaxing or resizing it with learned potentials"}, "ground_state": {"method": "r²SCAN", "program": "dft", "energy_above_hull_meV_per_atom": 0, "magnetic_order": "none"}, "notes_on_the_results": {"notes": ["Every transition is moved up by 1.44 eV, which makes the least direct gap 4.01 eV, as in HSE06. The band gap in HSE06 is 3.96 eV, and without phonons nothing is absorbed between the two.", "The transition across r²SCAN's least direct gap, at X, is forbidden or nearly so: its Kane energy 2|p|²/m is under 0.01 eV. The first transition at that point whose mean Kane energy is 1 eV or more lies 1.20 eV higher.", "Direct absorption that is under 1 per μm, but can still matter in a thick piece, begins at the least direct gap of 4.01 eV.", "Up to 11 eV, the mean ε₂, smoothed, has peaks of 7.8 at 5.9 eV, 2.3 at 7.1 eV, 1.4 at 8.6 eV and 1.7 at 10.5 eV.", "Spin–orbit coupling, which is left out, narrows the band gap by 0.06 eV, and may move the onsets by as much."]}, "run_times": {"this_property": ["HSE06 single point (15 atoms, 4×4×4 k-mesh): 11 s on 16 vCPUs (AMD EPYC).", "r²SCAN single point with independent-particle optics, 2 runs (15 atoms, 5×5×5 k-mesh): 6 s (1 k-point for the optics, 27 empty bands) and 48 s (42 empty bands) on 4 vCPUs (AMD EPYC).", "Together these used 6.5 vCPU-minutes."]}}